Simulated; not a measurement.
{"formula": "ZnCoSnF6", "space_group": "P312", "property": "electric field gradients and quadrupole couplings", "method": {"name": "r²SCAN+U (U = 2.3 eV on Co)", "program": "dft", "known_error": "In our tests on 74 crystals, none a known magnet or with a U, 83 quadrupole couplings lay typically 10% from the measured ones, but small ones can be far off, and in four salts with nearly degenerate d orbitals Fe's Mössbauer splittings were mostly 1.6 to 3 times too large."}, "notes": ["The gradients are for atoms at rest. Vzz is the tensor's principal value of largest size. A coupling is the size of eQVzz/h, for the isotope's tabulated quadrupole moment Q (Stone, IAEA, INDC(NDS)-0833, 2021).", "Spin–orbit coupling is left out, which can move the gradients at and beside Sn. In our tests it moved some heavy elements' by next to nothing, and Bi's in Bi₂Se₃ by over half.", "The gradients are those of the magnetic state, whose order, uneven filling of the orbitals or slight distortion can give a site a gradient or an asymmetry that the structure's symmetry forbids. Where it makes a site's atoms differ, the largest is given. An NQR line leaves out the hyperfine field of that order, which would split it.", "The remaining notes are on the crystal's structure and ground state.", "In our tests on five chlorides and bromides, the gap in r²SCAN with a U was up to 1.5 eV too narrow. We have tested no fluoride, whose gap may be several eV too narrow.", "r²SCAN+U can choose the wrong magnetic order, or give one to a crystal that really has none."], "caution": "The crystal's structure or ground state is in some doubt; see the notes after the results.", "values": {"sites": {"Zn": {"Vzz_1e21_V_per_m2": 1.29, "asymmetry": 0.0, "isotope": "67Zn", "quadrupole_coupling_size_MHz": 3.81, "highest_NQR_line_MHz": 1.14}, "Co": {"Vzz_1e21_V_per_m2": 9.58, "asymmetry": 0.0, "Vzz_axis": "along c", "isotope": "59Co", "quadrupole_coupling_size_MHz": 97.3, "highest_NQR_line_MHz": 20.8}, "Sn": {"Vzz_1e21_V_per_m2": -1.78, "asymmetry": 0.0}, "F": {"Vzz_1e21_V_per_m2": -6.58, "asymmetry": 0.14}}}, "structure": {"cell": {"a": 5.366, "c": 5.081}, "sites": [["Zn", "1a", 0, 0, 0], ["Co", "1c", "1/3", "2/3", 0], ["Sn", "1f", "2/3", "1/3", 0.5], ["F", "6l", 0.0252, 0.3317, 0.7851]], "relaxed_in": "r²SCAN+U (U = 2.3 eV on Co)", "starting_structure": "a calculated one from the Alexandria database"}, "ground_state": {"method": "r²SCAN+U", "program": "dft", "energy_above_hull_meV_per_atom": 54, "magnetic_order": "antiferromagnetic", "kind_of_order_is_decided_in_this_method": false}, "notes_on_the_results": {"notes": ["By Löwdin's projections, Co's d orbitals hold 7.19 electrons, and dxy + dx²−y² − (dxz + dyz)/2 − dz² is +0.31, with z along the axis of Vzz. These counts move charge from anions to cations, so they compare only between sites with like neighbours, and to about 0.03 electron. A positive imbalance makes Vzz more positive, but uneven p orbitals, which aren't counted, often outweigh it.", "The remaining notes are on the crystal's structure and ground state.", "The magnetic order is undecided, since the lowest states are too close to rank with confidence.", "The gap depends on the order: in r²SCAN+U and on the same k-points, another state, with a net moment of 3.0 μB per formula unit, has a gap that is 0.09 eV narrower.", "The electrons with a U may settle in several states, and this is the lowest that a search found in this cell."]}, "run_times": {"this_property": ["r²SCAN+U single point with electric field gradients (18 atoms, 192 k-points, spin-polarised): 54 s on 16 vCPUs (AMD EPYC).", "r²SCAN+U single point (18 atoms, 192 k-points, spin-polarised): 39 s on 16 vCPUs (AMD EPYC).", "Together these used 25 vCPU-minutes."]}}